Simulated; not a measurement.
{"formula": "Ca2La2MgTi3O12", "space_group": "P1", "property": "second-order optical susceptibility", "method": {"name": "r²SCAN perturbation theory to third order, for the electrons at low frequency with the ions held", "program": "The DFT code, with our own scripts for the figures over directions", "known_error": "In our tests on 17 crystals with gaps over 1.5 eV in r²SCAN, a main entry was typically 15% from the one measured with infrared light and at worst 3 times it, in NaNO₂, and small entries were far rougher."}, "notes": ["The response has local fields but no excitons, and keeps r²SCAN's own gap, which is about 2.7 eV on its k-mesh, though a mesh can miss the band edges.", "d is half of χ⁽²⁾, in Voigt's notation with x, y and z along a, b and c. Symmetry, and Kleinman's at low frequency, gives the entries that aren't listed, and all change sign in the inverted crystal.", "A powder's d is Kurtz and Perry's root mean square over orientations, which ignores phase matching. The largest d is a size, without its sign.", "The remaining notes are on the crystal's structure and ground state.", "The gap in r²SCAN is typically 20 to 30% too narrow, by our tests."], "caution": "The crystal's structure or ground state is in some doubt; see the notes after the results.", "values": {"powder_d_pm_per_V": 3.27, "largest_d_with_pump_and_harmonic_polarised_alike_pm_per_V": 6.41, "light_polarised_for_that_d": "at θ = 75° from z and φ = −175° from x", "d_pm_per_V": {"d11": -5.85, "d22": -2.68, "d32": -1.54, "d31": 1.22, "d13": -0.96, "d23": -0.68, "d33": -0.48, "d16": -0.44, "d14": 0.26, "d12": 0.06}, "refractive_indices_for_light_polarised": {"at θ = 51° from z and φ = 70° from x": 2.237, "at θ = 63° from z and φ = −176° from x": 2.25, "at θ = 51° from z and φ = −61° from x": 2.273}, "miller_ratio_pm_per_V": 0.048}, "structure": {"cell": {"a": 5.471, "b": 5.535, "c": 7.757, "alpha": 89.87, "beta": 89.9, "gamma": 89.79}, "sites": [["Ca", "1a", 0, 0, 0], ["Ca", "1a", 0.496, 0.4152, 0.4827], ["La", "1a", 0.0098, 0.9339, 0.4813], ["La", "1a", 0.5153, 0.4963, 0.0036], ["Mg", "1a", 0.505, 0.9598, 0.2416], ["Ti", "1a", 0.0053, 0.4599, 0.244], ["Ti", "1a", 0.0151, 0.4632, 0.7406], ["Ti", "1a", 0.5139, 0.9675, 0.7452], ["O", "1a", 0.0736, 0.4408, 0.9878], ["O", "1a", 0.2115, 0.1801, 0.2764], ["O", "1a", 0.2186, 0.1783, 0.7038], ["O", "1a", 0.2862, 0.6606, 0.2832], ["O", "1a", 0.2864, 0.6674, 0.6991], ["O", "1a", 0.4233, 0.94, 0.981], ["O", "1a", 0.5734, 0.9784, 0.5029], ["O", "1a", 0.7216, 0.2417, 0.7828], ["O", "1a", 0.7271, 0.2529, 0.2081], ["O", "1a", 0.7921, 0.7446, 0.7837], ["O", "1a", 0.8045, 0.7418, 0.2008], ["O", "1a", 0.9239, 0.4716, 0.4962]], "relaxed_in": "r²SCAN", "starting_structure": "a calculated one from the Materials Project"}, "ground_state": {"method": "r²SCAN", "program": "dft", "energy_above_hull_meV_per_atom": 14, "magnetic_order": "none"}, "notes_on_the_results": {"notes": ["Miller's ratio is the powder's d over the cube of the mean linear susceptibility. The run bounds its own numerical error at 0.01 pm/V in an entry of d.", "The remaining notes are on the crystal's structure and ground state.", "Learned potentials relaxed some other structures of this formula and put them higher, and DFT didn't calculate them, so one may still be lower."]}, "run_times": {"this_property": ["r²SCAN DFPT Raman tensors and χ⁽²⁾ with their ground state (20 atoms, 60 k-points, further k-points of its own for the field's response): 4.1 min on 16 vCPUs (Intel Xeon)."]}}